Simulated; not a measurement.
{"formula": "Sr3Ga3Ge2", "space_group": "Cmcm", "property": "orbital make-up of the electronic states", "method": {"name": "r²SCAN, with Löwdin's projections of the states", "program": "our DFT code", "known_error": "In our tests on 61 crystals, our DFT code and VASP agreed within 0.05 eV on a centre and 1 point on a share nine times in ten, but another choice of orbitals often changes a share by 10 to 60% of itself, and typically moves a centre by 0.1 eV, or by 0.3 for an early metal's d and 0.7 for a metal's p."}, "notes": ["Our DFT code projects the states on free atoms' orbitals, made orthogonal by Löwdin's method, and our own script averages over energy, so counts and shares are approximate.", "A shell's centre is the mean energy of the middle 80% of its filled states, over all its element's atoms, and its marks are the means around their 10% and 90% points. Its count includes its share of the bonds, so a formally empty shell has one too.", "Energies are from the Fermi level, and states are counted down to −17 eV. A shell may have gaps between its marks, so its centre is a mean and needn't be a level. Weight in a distant band can pull a mark far out, and the centre too.", "Densities of states are of both spins, and are converged to about 5%, except beside narrow peaks and in dips. Those at the Fermi level are averaged over about 0.1 eV, so beside a steep edge they take in its tail.", "The rest of the states lies in shells that aren't named, such as most elements' outer s, or in no orbital, as between the atoms. Most metals' empty p shells aren't projected on, so their neighbours' counts and shares take in part of that weight.", "The empty d shell of Sr is projected on for the shares, and not for the counts.", "The d shell of Sr is wide enough to take in part of the neighbours' states, so its weight at the Fermi level can be too high."], "structure": {"cell": {"a": 4.238, "b": 12.059, "c": 16.458}, "sites": [["Sr", "4c", 0, 0.042, 0.25], ["Sr", "8f", 0, 0.3412, 0.0926], ["Ga", "4c", 0, 0.7661, 0.25], ["Ga", "8f", 0, 0.0658, 0.0544], ["Ge", "8f", 0, 0.3635, 0.6185]], "relaxed_in": "r²SCAN", "starting_structure": "a calculated one from the Alexandria database"}, "values": {"filled_shells": {"Ga 4s": {"electrons_per_atom": 1.3, "centre_eV": -6.72, "lower_mark_eV": -10.0, "upper_mark_eV": -3.0}, "Ga 4p": {"electrons_per_atom": 2.6, "centre_eV": -2.69, "lower_mark_eV": -7.9, "upper_mark_eV": -0.8}, "Ge 4s": {"electrons_per_atom": 1.4, "centre_eV": -8.93, "lower_mark_eV": -10.3, "upper_mark_eV": -4.7}, "Ge 4p": {"electrons_per_atom": 3.4, "centre_eV": -2.76, "lower_mark_eV": -6.5, "upper_mark_eV": -1.1}}, "states_at_the_fermi_level_per_eV_per_atom": 0.32, "mean_states_per_eV_per_atom_in_ranges_from_the_fermi_level": {"−1.5 to 0 eV": 0.36, "−0.3 to 0 eV": 0.2, "0 to 0.3 eV": 0.44, "0 to 1.5 eV": 0.48}, "shares_at_the_fermi_level_percent": {"Sr 4d": 45, "Ga 4p": 34, "Ge 4p": 10, "Ga 4s": 4, "Ge 4s": 2, "the rest": 5}, "states_at_the_fermi_level_per_eV_per_atom_of_its_element": {"Sr 4d": 0.39, "Ga 4s": 0.034, "Ga 4p": 0.29, "Ge 4s": 0.029, "Ge 4p": 0.12}}, "ground_state": {"method": "r²SCAN", "program": "our DFT code", "energy_above_hull_meV_per_atom": 55, "magnetic_order": "none"}, "notes_on_the_results": {"notes": ["Within 1.5 eV of the Fermi level the density of states, per eV and atom and averaged over about 0.1 eV, is highest (0.67) at −1.35 eV. Within 1.5 eV of the Fermi level it is lowest (0.19) at −0.20 eV."]}, "run_times": {"this_property": ["Our DFT code, r²SCAN single point with density of states, 2 runs (16 atoms, 243 k-points, 1,156-point k-mesh for the density of states): 55 to 71 s each on 16 vCPUs (AMD EPYC).", "Of these, the runs added for the analysis of the shells (methods run: r²SCAN) used 19 vCPU-minutes.", "Of these, the runs added for the analysis of the Fermi level (methods run: r²SCAN) used 15 vCPU-minutes.", "A calculation may also rest on runs that weren't added for it."]}}